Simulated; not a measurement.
{"material": "amorphous SiO₂/largely crystalline HfO₂ with an oxide layer of 75% P and 25% Ti", "family": "dipole layers between amorphous silica and largely crystalline hafnia", "design": {"dopant": "P", "codopant": "Ti", "share": 25}, "added_cations_1e14_per_cm2": {"P": 5.44, "Ti": 1.81}, "method": "Learned potentials made this structure. NEP89 quenched the two films, and PET-MAD relaxed them, and then, with every mass set to 25 u, melted the middle of the stack at 5000 K, held it at 3200 K for 4.5 ps, cooled it to 1400 K in 9 ps and then to 100 K, and relaxed it. r²SCAN at 500 eV (PAW, Γ point, dipole correction) then relaxed it for up to 12 steps, towards 0.12 eV/Å. Atoms tagged 0 stayed where the potentials put them, and those tagged 2 moved as one body. The undoped stacks' and crystalline oxides' values were calculated beforehand in the DFT code, with the same PAW files. A threshold shift is the vacuum step of a blank, which is the same stack with a layer of HfO₂, less this stack's. Each film's order is measured by the strongest Bragg peak of its outermost 12 cations, which is 1 in a perfect crystal. With only that many atoms, even a glass has a sizeable peak by chance. They are mostly atoms that are held during the melt, so either film can be less ordered nearer the layer. A cell counts only if a chain of bonds to oxygen joins the silica to the hafnia. By our own rule, a bond is within 1.25 times the sum of two covalent radii, or 3.1 Å for Ag, Cd, Hg, Tl, Pb, Bi and Po. This test wasn't applied to the blank's cells, or to those of the check against measurements. In trials with P alone, no chain of bonds joined the silica to the hafnia in 3 of 16 cells. The shift of such a cell is that of two separate faces with the oxide between them, and not of a bonded gate stack.", "check_against_measurements": "This method missed its check: for six elements, differences between mean shifts were 0.32 V off, where 0.25 was allowed and predicting no change gives 0.44. That supports a large change's direction, and not its size. The other quantities are unchecked. No measured shift was compared for P. Measured with Ti alone, in other stacks: about +0.25 V for 1 nm of its oxide (Maeng et al., Applied Physics Letters 96, 082905, 2010).", "limits": "There is no silicon channel, gate metal or fixed charge, and the layer was put at the interface by hand. The potentials have no explicit long-range electrostatics. PET-MAD's energies favour large dipoles more than r²SCAN's do, so it probably exaggerates differences between layers. The slab's free faces can set its gap. The melt's height is fixed by an assumed volume for each oxide, which the added thickness mostly repeats.", "zero_of_the_shifts": "The blank only adds HfO₂ to HfO₂, which should shift nothing, yet its vacuum step lies 0.26 ± 0.05 V from that of the stack with no layer, for an unknown cause. So the zero of these shifts is unsure by about that much, and those from the blank were mostly more negative than the measured ones.", "threshold_shift_of_all_cells_V": {"mean": -0.419, "standard_error": 0.09, "cells": 112, "mean_from_the_stack_with_no_layer": -0.178}, "r2SCAN": {"vacuum_step_hafnia_less_silica_eV": -0.173, "slab_gap_eV": 2.892, "highest_filled_state_shares": {"O": 0.96, "Si": 0.0, "Hf": 0.04, "P": 0.0, "Ti": 0.0}, "lowest_empty_state_shares": {"O": 0.21, "Si": 0.02, "Hf": 0.0, "P": 0.01, "Ti": 0.76}, "threshold_shift_V": -0.561, "largest_force_left_eV_per_angstrom": 0.077, "dopants": {"P": {"effective_coordination_number": 3.88, "oxygen_bond_angstrom": 1.533, "share_of_its_oxygens_on_Si": 0.1, "share_of_its_oxygens_on_Hf": 0.62}, "Ti": {"effective_coordination_number": 3.83, "oxygen_bond_angstrom": 1.807, "share_of_its_oxygens_on_Si": 0.5, "share_of_its_oxygens_on_Hf": 0.25}}, "strongest_Bragg_peak_of_the_outermost": {"Hf": 1.0, "Si": 0.56}, "fewest_bonds_to_cut_to_part_the_films": 3, "Si_O_Si_bridges": 45, "oxygens_on_one_Si": 6, "O_O_bonds": 0}, "structure_from_the_learned_potentials": {"cell_angstrom": [10.5, 10.5, 30.0], "elements": "O O Si O O O O O O O Si O O O Si Si O O Si Si O O Si Si O O Si O Si Si O Si Si Si Si Si O Si Si O Si O Si O O O O O Si O O O O O O Si O O O O O O O Si O O Si O O O O O O Hf Hf Hf O O O Hf O O O O O Hf O O O Hf Hf Hf O O O Hf O O O O O Hf O O O O O O O Hf O O O O Hf O Hf O O Hf Hf O O O Hf O O O O O Hf O Hf Hf Hf Hf O Hf O O O Hf O Hf O O O P O Ti O P P P O O O O P O O O O O O P Ti O O O O", "tags": "101000101101001011110110100000111000111111111010111100001000001000010111221122212111221111121222212112122121221211111212211122222221111211122221111111111111111111111111111", "positions_angstrom": [[8.578, 8.923, 10.014], [10.096, 2.97, 6.085], [1.356, 9.647, 11.202], [10.276, 7.886, 8.208], [8.275, 9.634, 7.565], [0.673, 5.413, 7.326], [8.403, 4.727, 10.423], [6.567, 9.819, 5.42], [1.112, 6.365, 9.769], [1.279, 0.549, 11.958], [7.968, 6.648, 6.434], [6.05, 6.818, 13.297], [10.433, 0.871, 7.629], [6.603, 4.826, 8.426], [6.605, 7.519, 11.917], [10.237, 1.318, 6.075], [5.217, 2.521, 13.194], [10.2, 2.179, 13.057], [8.985, 1.651, 12.103], [1.515, 5.111, 10.679], [8.426, 7.992, 5.578], [3.527, 2.297, 11.232], [6.467, 3.389, 12.621], [3.906, 7.888, 7.984], [3.96, 6.753, 11.485], [9.047, 0.356, 5.45], [1.273, 0.52, 8.46], [5.052, 3.951, 6.604], [8.095, 9.594, 5.952], [8.754, 8.41, 8.516], [6.094, 4.002, 11.135], [4.109, 8.298, 11.014], [3.129, 2.734, 9.72], [2.573, 0.771, 5.92], [4.541, 2.48, 7.055], [5.128, 10.182, 6.085], [2.803, 9.052, 11.579], [1.074, 1.356, 13.332], [9.057, 9.056, 11.552], [8.079, 8.033, 12.327], [6.857, 5.022, 10.067], [5.559, 8.734, 11.62], [3.682, 2.817, 12.764], [2.737, 4.318, 9.919], [3.661, 4.413, 13.071], [2.347, 10.496, 7.356], [7.651, 2.329, 12.639], [4.578, 6.407, 7.835], [9.511, 3.615, 10.071], [0.355, 4.016, 10.838], [6.595, 6.531, 10.63], [9.162, 2.116, 10.56], [7.896, 7.128, 8.003], [5.435, 1.147, 6.767], [3.135, 2.264, 6.259], [9.962, 4.317, 7.047], [8.838, 0.044, 12.144], [4.354, 2.448, 8.661], [2.32, 7.533, 7.745], [6.473, 6.124, 6.077], [8.878, 5.3, 6.324], [1.109, 0.936, 5.24], [4.143, 8.507, 9.437], [0.96, 6.769, 8.22], [9.624, 3.639, 8.494], [4.681, 8.892, 6.97], [5.628, 5.337, 7.227], [1.855, 1.878, 9.176], [3.78, 10.468, 5.161], [0.132, 8.695, 11.694], [2.471, 2.146, 13.622], [1.121, 9.913, 9.621], [5.758, 5.573, 22.829], [7.012, 2.071, 24.41], [7.278, 10.266, 17.841], [7.91, 1.952, 20.753], [8.481, 5.575, 23.015], [5.758, 2.072, 22.828], [5.72, 0.322, 24.785], [4.931, 7.104, 18.488], [5.719, 7.328, 24.784], [0.198, 2.352, 19.042], [3.121, 3.604, 21.138], [0.369, 10.394, 17.208], [0.466, 3.824, 24.776], [9.597, 7.324, 23.303], [4.176, 0.02, 21.155], [2.822, 10.457, 18.251], [7.158, 3.863, 20.17], [0.444, 3.668, 17.502], [9.771, 7.548, 19.219], [7.015, 9.07, 24.41], [6.37, 7.23, 20.669], [3.233, 2.074, 23.024], [5.761, 9.069, 22.826], [9.595, 3.824, 23.302], [0.466, 0.323, 24.777], [8.812, 9.293, 18.8], [8.482, 9.073, 23.016], [4.366, 5.262, 19.699], [1.228, 5.323, 16.493], [4.345, 7.326, 23.314], [9.689, 3.562, 21.233], [8.162, 7.322, 24.833], [2.907, 3.824, 24.836], [6.463, 6.059, 17.967], [5.719, 3.826, 24.785], [6.806, 0.364, 20.783], [8.16, 3.824, 24.828], [1.757, 9.072, 24.41], [1.514, 0.894, 20.54], [0.465, 7.324, 24.777], [9.066, 3.928, 17.115], [5.988, 8.956, 18.702], [7.505, 4.437, 18.185], [9.386, 8.536, 15.162], [2.27, 0.716, 16.54], [0.508, 5.568, 22.82], [9.22, 7.225, 21.166], [1.759, 5.571, 24.409], [7.014, 5.574, 24.41], [8.737, 5.718, 19.302], [8.316, 1.333, 18.867], [8.357, 0.485, 16.176], [9.596, 0.324, 23.304], [3.23, 9.076, 23.024], [2.906, 0.324, 24.839], [3.231, 5.575, 23.023], [0.505, 2.072, 22.822], [8.162, 0.322, 24.831], [4.346, 0.324, 23.315], [9.466, 0.668, 21.157], [1.052, 2.78, 20.845], [10.217, 0.312, 19.336], [5.719, 9.244, 20.7], [4.347, 3.826, 23.313], [3.903, 8.145, 20.039], [2.627, 9.747, 20.051], [3.846, 2.081, 16.671], [0.507, 9.069, 22.822], [8.478, 2.073, 23.016], [1.759, 2.073, 24.408], [2.905, 7.324, 24.837], [7.676, 5.84, 20.986], [1.912, 7.782, 16.43], [5.636, 1.001, 18.015], [1.641, 5.757, 12.175], [4.943, 2.306, 17.697], [3.28, 6.128, 17.649], [9.872, 10.282, 15.712], [7.035, 4.597, 13.616], [3.478, 4.064, 19.711], [1.854, 6.435, 17.307], [3.279, 8.247, 15.69], [0.697, 9.021, 19.77], [4.442, 8.089, 16.622], [1.162, 2.36, 16.348], [7.236, 8.593, 16.427], [8.378, 7.699, 16.016], [0.777, 0.4, 14.607], [7.864, 6.51, 15.037], [4.228, 2.8, 19.057], [5.957, 3.356, 17.324], [9.152, 7.082, 17.151], [3.283, 7.39, 14.404], [6.536, 5.844, 14.434], [3.191, 6.12, 12.988], [2.04, 4.071, 19.105], [1.011, 6.711, 18.537], [5.476, 5.562, 15.383], [3.045, 9.707, 15.342]]}, "structure_after_r2SCAN": {"cell_angstrom": [10.5, 10.5, 30.0], "elements": "O O Si O O O O O O O Si O O O Si Si O O Si Si O O Si Si O O Si O Si Si O Si Si Si Si Si O Si Si O Si O Si O O O O O Si O O O O O O Si O O O O O O O Si O O Si O O O O O O Hf Hf Hf O O O Hf O O O O O Hf O O O Hf Hf Hf O O O Hf O O O O O Hf O O O O O O O Hf O O O O Hf O Hf O O Hf Hf O O O Hf O O O O O Hf O Hf Hf Hf Hf O Hf O O O Hf O Hf O O O P O Ti O P P P O O O O P O O O O O O P Ti O O O O", "tags": "101000101101001011110110100000111000111111111010111100001000001000010111221122212111221111121222212112122121221211111212211122222221111211122221111111111111111111111111111", "positions_angstrom": [[8.529, 8.891, 10.01], [10.096, 2.97, 6.085], [1.326, 9.552, 11.17], [10.276, 7.886, 8.208], [8.275, 9.634, 7.565], [0.673, 5.413, 7.326], [8.336, 4.531, 10.463], [6.567, 9.819, 5.42], [1.114, 6.32, 9.755], [1.176, 0.438, 11.933], [7.968, 6.648, 6.434], [6.02, 6.646, 13.28], [10.433, 0.871, 7.629], [6.603, 4.826, 8.426], [6.578, 7.386, 11.93], [10.237, 1.318, 6.075], [5.147, 2.277, 13.103], [10.13, 2.035, 13.099], [8.982, 1.513, 12.065], [1.493, 5.057, 10.667], [8.426, 7.992, 5.578], [3.44, 2.112, 11.185], [6.362, 3.16, 12.489], [3.906, 7.888, 7.984], [3.918, 6.629, 11.444], [9.047, 0.356, 5.45], [1.273, 0.52, 8.46], [5.052, 3.951, 6.604], [8.095, 9.594, 5.952], [8.754, 8.41, 8.516], [5.977, 3.833, 11.027], [4.077, 8.183, 11.023], [3.114, 2.691, 9.715], [2.573, 0.771, 5.92], [4.541, 2.48, 7.055], [5.128, 10.182, 6.085], [2.772, 8.959, 11.567], [0.976, 1.149, 13.367], [9.036, 8.933, 11.543], [8.061, 7.9, 12.306], [6.815, 4.897, 10.07], [5.524, 8.598, 11.654], [3.595, 2.572, 12.737], [2.739, 4.268, 9.947], [3.574, 4.171, 12.968], [2.347, 10.496, 7.356], [7.574, 2.138, 12.452], [4.578, 6.407, 7.835], [9.509, 3.505, 10.068], [0.338, 3.961, 10.818], [6.584, 6.398, 10.646], [9.26, 1.974, 10.529], [7.896, 7.128, 8.003], [5.435, 1.147, 6.767], [3.135, 2.264, 6.259], [9.962, 4.317, 7.047], [8.832, -0.094, 12.162], [4.354, 2.448, 8.661], [2.32, 7.533, 7.745], [6.473, 6.124, 6.077], [8.878, 5.3, 6.324], [1.109, 0.936, 5.24], [4.146, 8.47, 9.45], [0.96, 6.769, 8.22], [9.624, 3.639, 8.494], [4.681, 8.892, 6.97], [5.628, 5.337, 7.227], [1.825, 1.897, 9.125], [3.78, 10.468, 5.161], [0.11, 8.56, 11.61], [2.411, 1.892, 13.624], [1.144, 9.884, 9.592], [5.515, 4.912, 22.735], [6.77, 1.41, 24.316], [7.074, 9.706, 17.837], [7.68, 1.337, 20.673], [8.238, 4.915, 22.921], [5.516, 1.411, 22.734], [5.478, -0.338, 24.691], [4.783, 6.486, 18.44], [5.476, 6.667, 24.69], [0.037, 1.779, 18.958], [2.948, 2.962, 21.051], [0.132, 9.92, 17.114], [0.223, 3.163, 24.683], [9.355, 6.663, 23.209], [3.96, -0.598, 21.083], [2.576, 9.947, 18.21], [6.95, 3.253, 20.071], [0.244, 3.168, 17.455], [9.574, 6.969, 19.157], [6.772, 8.409, 24.316], [6.129, 6.562, 20.509], [2.991, 1.414, 22.93], [5.519, 8.408, 22.733], [9.353, 3.163, 23.208], [0.224, -0.338, 24.683], [8.613, 8.719, 18.76], [8.24, 8.412, 22.922], [4.187, 4.65, 19.634], [1.06, 4.793, 16.394], [4.102, 6.666, 23.221], [9.455, 2.911, 21.137], [7.92, 6.661, 24.739], [2.665, 3.163, 24.743], [6.285, 5.443, 17.814], [5.477, 3.165, 24.691], [6.574, -0.264, 20.56], [7.918, 3.163, 24.735], [1.515, 8.412, 24.316], [1.283, 0.281, 20.493], [0.223, 6.663, 24.683], [8.884, 3.394, 16.995], [5.814, 8.34, 18.636], [7.316, 3.826, 18.077], [9.246, 8.133, 15.108], [2.036, 0.237, 16.518], [0.266, 4.907, 22.727], [8.982, 6.594, 21.081], [1.516, 4.911, 24.315], [6.772, 4.913, 24.316], [8.523, 5.123, 19.186], [8.146, 0.801, 18.783], [8.126, 0.0, 16.141], [9.354, -0.336, 23.21], [2.988, 8.415, 22.93], [2.664, -0.336, 24.745], [2.989, 4.914, 22.929], [0.263, 1.411, 22.728], [7.92, -0.338, 24.738], [4.104, -0.336, 23.222], [9.223, 0.03, 21.064], [0.848, 2.172, 20.772], [10.016, -0.265, 19.256], [5.486, 8.615, 20.616], [4.105, 3.165, 23.219], [3.693, 7.562, 19.935], [2.408, 9.154, 19.983], [3.639, 1.546, 16.561], [0.265, 8.408, 22.728], [8.236, 1.412, 22.922], [1.517, 1.412, 24.315], [2.663, 6.663, 24.744], [7.458, 5.196, 20.882], [1.725, 7.257, 16.436], [5.414, 0.419, 17.884], [1.587, 5.682, 12.168], [4.743, 1.738, 17.584], [3.112, 5.556, 17.576], [9.653, 9.912, 15.607], [6.934, 4.363, 13.459], [3.293, 3.456, 19.633], [1.681, 5.866, 17.258], [3.08, 7.785, 15.738], [0.502, 8.423, 19.652], [4.248, 7.608, 16.647], [0.953, 1.904, 16.272], [7.089, 8.091, 16.38], [8.275, 7.266, 15.964], [0.628, 0.069, 14.519], [7.785, 6.086, 14.972], [4.042, 2.21, 18.952], [5.759, 2.777, 17.195], [9.056, 6.621, 17.071], [3.144, 6.998, 14.411], [6.431, 5.554, 14.339], [3.172, 5.897, 12.938], [1.868, 3.497, 19.023], [0.817, 6.069, 18.494], [5.318, 5.237, 15.212], [2.814, 9.232, 15.369]]}, "notes_on_the_results": {"note": "This is one small cell. Its step scatters from cell to cell by 0.6 to 1.2 V, depending on the layer, so only the mean of many is a prediction. A state's shares are as the DFT code divides it among the atoms, and another division would give other shares. In 32 of the 112 cells in the mean, cutting 3 bonds or fewer would part the two films. The other 80 have a mean shift of −0.44 ± 0.11 V."}, "run_times": ["melt and quench of 2 cells with the learned potential PET-MAD, 64 runs (171 atoms): 2,286 to 6,537 s each on 4 vCPUs (AMD EPYC, Intel Xeon).", "r²SCAN relaxation, 127 runs (171 atoms): 95 to 1,172 s each on 16 vCPUs (AMD EPYC, Intel Xeon).", "HSE06 single point, 3 runs (171 atoms): 509 to 821 s each on 16 vCPUs (AMD EPYC, Intel Xeon)."]}